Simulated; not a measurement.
{"formula": "Y4SnBi2", "space_group": "I-42d", "property": "electric field gradients and quadrupole couplings", "method": {"name": "r²SCAN+rVV10", "program": "dft", "known_error": "In our tests on 74 crystals, none a known magnet or with a U, 83 quadrupole couplings lay typically 10% from the measured ones, but small ones can be far off, and in four salts with nearly degenerate d orbitals Fe's Mössbauer splittings were mostly 1.6 to 3 times too large."}, "notes": ["The gradients are for atoms at rest. Vzz is the tensor's principal value of largest size. A coupling is the size of eQVzz/h, for the isotope's tabulated quadrupole moment Q (Stone, IAEA, INDC(NDS)-0833, 2021, and for Bi arXiv:2503.19488). The gradients are calculated with harder PAW data than usual, which can change the gradients at elements other than Bi by about a tenth.", "Spin–orbit coupling is left out, which can move the gradients at and beside Sn and Bi. In our tests it moved some heavy elements' by next to nothing, and Bi's in Bi₂Se₃ by over half.", "The gradients are those of the magnetic state, whose order, uneven filling of the orbitals or slight distortion can give a site a gradient or an asymmetry that the structure's symmetry forbids. Where it makes a site's atoms differ, the largest is given. An NQR line leaves out the hyperfine field of that order, which would split it.", "The remaining notes are on the crystal's structure and ground state.", "r²SCAN+rVV10 can give a metal moments that are too large, or that the real one lacks, and can choose the wrong order."], "caution": "Some of these results are doubtful; see the notes after them.", "structure": {"cell": {"a": 9.288, "c": 9.4}, "sites": [["Y", "16e", 0.0718, 0.1814, 0.2982], ["Sn", "4a", 0, 0, 0], ["Bi", "8d", 0.38, 0.25, 0.125]], "relaxed_in": "r²SCAN+rVV10", "starting_structure": "a guess, made by putting other elements into another crystal's structure, and relaxing or resizing it with learned potentials"}, "values": {"sites": {"Y": {"Vzz_1e21_V_per_m2": 1.36, "asymmetry": 0.28}, "Sn": {"Vzz_1e21_V_per_m2": 6.81, "asymmetry": 0.0}, "Bi": {"Vzz_1e21_V_per_m2": 17.2, "asymmetry": 0.45, "Vzz_axis": "at right angles to c", "isotope": "209Bi", "quadrupole_coupling_size_MHz": 176, "highest_NQR_line_MHz": 28.8}}}, "ground_state": {"method": "r²SCAN+rVV10", "program": "dft", "energy_above_hull_meV_per_atom": 48, "magnetic_order": "ferromagnetic"}, "notes_on_the_results": {"notes": ["By Löwdin's projections, Bi's p orbital along the axis of Vzz holds 1.26 electrons, and the two across it 1.30 each on average. These counts move charge from anions to cations, so they compare only between sites with like neighbours, and to about 0.03 electron. In our tests an imbalance of under 0.2 electron followed the gradient poorly.", "At Y and Sn, a coarser mesh of k-points may change the gradient by up to a quarter, or by 0.04 × 10²¹ V/m² where it is small."]}, "run_times": {"this_property": ["r²SCAN+rVV10 single point with electric field gradients, 2 runs (14 atoms, spin-polarised, 800 eV cutoff): 3.0 min (6×6×6 k-mesh) and 5.1 min (8×8×8 k-mesh) on 16 vCPUs (AMD EPYC).", "r²SCAN+rVV10 single point (14 atoms, 6×6×6 k-mesh, spin-polarised): 52 s on 16 vCPUs (AMD EPYC).", "Together these used 2.4 vCPU-hours."]}}